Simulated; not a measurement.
{"formula": "SrLa3Zn4", "space_group": "P4/mmm", "property": "relaxed structure and formation energy", "method": {"name": "r²SCAN", "program": "dft", "known_error": "On alloys and other crystals with few anions or none in our tests, it missed measured formation enthalpies by 0.05 eV per atom and volumes by 1.5% on average. Its competing phases and elements may have used any of our builds. Put on one zero, their energies agreed within 0.13 meV per atom in nine of ten, but about one magnetic run in fifty ended in another state."}, "notes": ["A learned potential took the relaxation's first steps, and DFT finished it. No distortion of lower symmetry was looked for, except any that an order of spins or orbitals brings, so the crystal may be unstable against one.", "The hull is built from a list of measured and predicted phases of these elements, in the same method. Most of those were relaxed by a learned potential and then loosely by DFT, which in a few left the potential's cell as it was.", "The states at the Fermi level are averaged over about 0.1 eV.", "A label such as La1 counts that element's sites, in the structure's order.", "The formation energy is relative to fcc Sr (ferromagnetic in r²SCAN, unlike the real metal; the moments lower that metal by about 8 meV per Sr atom), double hcp La and hcp Zn.", "Our list of phases has no other structure of this formula, so none was compared."], "caution": "Some of these results are doubtful; see the notes after them.", "structure": {"cell": {"a": 5.359, "c": 7.541}, "sites": [["Sr", "1a", 0, 0, 0], ["La", "1b", 0, 0, 0.5], ["La", "1c", 0.5, 0.5, 0], ["La", "1d", 0.5, 0.5, 0.5], ["Zn", "4i", 0, 0.5, 0.2581]], "relaxed_in": "r²SCAN", "before_relaxation": {"source": "a calculated one from the Alexandria database", "space_group": "P4/mmm", "cell": {"a": 5.349, "c": 7.629}, "sites": [["Sr", "1a", 0, 0, 0], ["La", "1b", 0, 0, 0.5], ["La", "1c", 0.5, 0.5, 0], ["La", "1d", 0.5, 0.5, 0.5], ["Zn", "4i", 0, 0.5, 0.257]]}}, "values": {"formation_energy_eV_per_atom": -0.284, "energy_above_hull_meV_per_atom": 30, "cohesive_energy_eV_per_atom": 2.72, "band_gap_eV": 0.0, "states_at_fermi_level_per_eV_per_atom": 0.71, "unenhanced_sommerfeld_coefficient_mJ_per_K2_per_mol_of_atoms": 1.67, "density_g_per_cm3": 5.87, "volume_Å3_per_atom": 27.07, "magnetic_order": "ferromagnetic", "kind_of_order_is_decided_in_this_method": false, "net_moment_μB_per_formula_unit": 0.28, "dimensions_of_bonding": 3, "is_polar": false, "nearest_neighbours_Å": {"La–Zn": 3.24, "Sr–Zn": 3.31}, "neighbours": {"Sr": "8 Zn at 3.31 Å and 6 La (2 at 3.77 and 4 at 3.79 Å)", "La1": "8 Zn at 3.24 Å, 2 Sr at 3.77 Å and 4 La at 3.79 Å", "La2": "8 Zn at 3.31 Å, 2 La at 3.77 Å and 4 Sr at 3.79 Å", "La3": "8 Zn at 3.24 Å and 6 La (2 at 3.77 and 4 at 3.79 Å)", "Zn": "6 La (4 at 3.24 and 2 at 3.31 Å) and 2 Sr at 3.31 Å"}, "shortest_distances_of_other_pairs_Å": {"Zn–Zn": 3.65}, "lowest_mixture_of_other_formulas": [{"formula": "LaZn", "space_group": "Pm-3m", "share_of_atoms": 0.5, "formation_energy_eV_per_atom": -0.329, "structure_is_from": "the Materials Project"}, {"formula": "LaZn2", "space_group": "Imma", "share_of_atoms": 0.375, "formation_energy_eV_per_atom": -0.4, "structure_is_from": "the Materials Project"}, {"formula": "Sr", "share_of_atoms": 0.125}], "energy_above_that_mixture_meV_per_atom": 30}, "notes_on_the_results": {"notes": ["The relaxed crystal is itself among the listed phases, one from Alexandria.", "The magnetic order is undecided, since a rougher run with opposed spins, which are slight within the atomic spheres, ended near or below parallel spins and wasn't followed up. DFT often gives a metal weak moments that the real one lacks, so this one's may not be real."]}, "run_times": {"relaxation_and_ground_state": ["The learned potential PET-MAD, first guess at the structure, which DFT may not use (8 atoms): 14 s on 4 vCPUs (Intel Xeon).", "r²SCAN single point, 8 runs (8 atoms): from 10 s (216 k-points, light settings) to 36 s (392 k-points, spin-polarised) on 4 vCPUs (AMD EPYC), summing to 2.5 min.", "r²SCAN single point, 4 runs (16 atoms, spin-polarised, light settings): from 12 s to 26 s (both of those: 128 k-points) on 16 vCPUs (AMD EPYC), summing to 64 s.", "r²SCAN relaxation (8 atoms, 245 k-points, spin-polarised, 4 steps): 14 s on 16 vCPUs (AMD EPYC).", "r²SCAN single point with band energies (8 atoms, 392 k-points, bands at 100 k-points, spin-polarised): 17 s on 16 vCPUs (AMD EPYC).", "Together these used 36 vCPU-minutes."]}}